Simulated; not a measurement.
{"formula": "Ca2LaMn4AmO12", "space_group": "Pm", "property": "magnetic ground state among collinear orders", "method": {"name": "r²SCAN+U (U = 1.7 eV on Mn)", "program": "dft", "known_error": "On oxides and halides with a U in our tests, it told rightly whether a magnet has a net moment or is an antiferromagnet in 158 of 184, missed measured ordered moments by 0.3 μB on average, and gave an order to 10 of 11 that really have none."}, "notes": ["The moments are spins alone, and a site's is that within a sphere whose radius is about 0.4 of its atom's shortest bond.", "A label such as Mn1 counts that element's sites, in the structure's order.", "The values with spin–orbit coupling rest on a further run, with no atom moved and the spins started along c. All the others leave it out.", "The polarisation is averaged over about 0.1 eV.", "Nearly all the compounds of Am from which the hull is built are copies of like elements' compounds, so a missing competing phase is likelier than usual.", "A partly filled 5f shell has several states in r²SCAN, and a calculation can end in one that is up to 0.1 eV per atom above the lowest, with another gap and another ranking of the magnetic orders. In our tests against measurement, r²SCAN bound trivalent americium too weakly, by about 0.8 eV for each Am atom, and tetravalent by 0.4. So it can make americium divalent where it really isn't.", "The moments on americium are the spins alone, without the orbital moment. In trivalent americium, the usual kind, the orbital moment cancels the spin, so americium may really have no moment."], "caution": "Some of these results are doubtful; see the notes after them.", "structure": {"cell": {"a": 5.381, "b": 7.659, "c": 5.428, "beta": 90.59}, "sites": [["Ca", "1a", 0, 0, 0], ["Ca", "1b", 0.5008, 0.5, 0.4193], ["La", "1a", 0.5129, 0, 0.4908], ["Mn", "2c", 0.007, 0.2522, 0.4588], ["Mn", "2c", 0.5072, 0.2512, 0.9603], ["Am", "1b", 0.0096, 0.5, 0.9246], ["O", "1a", 0.0658, 0, 0.4442], ["O", "1a", 0.4383, 0, 0.9512], ["O", "1b", 0.5798, 0.5, 0.9768], ["O", "1b", 0.9375, 0.5, 0.4749], ["O", "2c", 0.2145, 0.288, 0.1655], ["O", "2c", 0.2968, 0.2899, 0.6701], ["O", "2c", 0.7176, 0.2194, 0.2487], ["O", "2c", 0.7999, 0.2187, 0.7538]], "relaxed_in": "r²SCAN+U (U = 1.7 eV on Mn)", "starting_structure": "a guess, made by putting other elements into another crystal's structure, with its cell estimated from like compounds, by learned potentials and a fit to DFT's volumes"}, "values": {"magnetic_order": "ferromagnetic", "kind_of_order_is_decided_in_this_method": false, "net_moment_μB_per_formula_unit": 20.0, "magnetisation_T": 1.04, "site_moments_μB": {"Mn1": 3.17, "Mn2": 3.15, "Am": 5.32, "O3": -0.04, "O4": -0.03, "O5": -0.05, "O8": -0.05}, "spin_polarisation_at_fermi_level_percent": 100, "whole_band_gap_of_the_insulating_spin_eV": 3.56, "with_spin_orbit": {"sizes_of_spin_moments_μB": {"Mn": 3.17, "Am": 5.06}, "net_spin_moment_μB_per_formula_unit": 19.82}, "without_it_on_the_same_k_points": {"sizes_of_spin_moments_μB": {"Mn": 3.16, "Am": 5.32}, "net_spin_moment_μB_per_formula_unit": 20.0}, "list_of_orders": [{"order": "parallel spins", "energy_meV_per_magnetic_atom": 0}, {"order": "Am opposed to Mn (spins opposed in all of the Am–Mn1 pairs at 3.16 Å, none of the Mn1–Mn1 pairs at 3.80 Å, none of the Mn1–Mn2 pairs at 3.80 Å, none of the Mn2–Mn2 pairs at 3.81 Å and none at 3.85 Å)", "energy_meV_per_magnetic_atom": 4.8}, {"order": "spins opposed in none of the Am–Mn1 pairs at 3.16 Å, none of the Mn1–Mn1 pairs at 3.80 Å, none of the Mn1–Mn2 pairs at 3.80 Å, none of the Mn2–Mn2 pairs at 3.81 Å and all at 3.85 Å", "energy_meV_per_magnetic_atom": 37}]}, "ground_state": {"method": "r²SCAN+U", "program": "dft", "energy_above_hull_meV_per_atom": 18}, "notes_on_the_results": {"notes": ["By their coarse meshes of k-points, the list's energies can be several meV off.", "The magnetic order is undecided, since the lowest states are too close to rank with confidence. One of them has a net moment of 8.2 μB per formula unit, and the values are for another. The pairs that O bridges at over 140° are Mn–O–Mn at 3.80 to 3.86 Å (155 to 161°); and Am–O–Am at 5.38 Å (168°) and 5.43 Å (164°).", "This is the lowest state found from 39 collinear starts. The list's distances and energies, per Mn or Am atom, are from rougher runs with fewer k-points, on the structure relaxed from parallel spins. With the two compared states relaxed and with the full k-points, the best other state lies 3.6 meV per Mn or Am atom higher. The list leaves out further states, from +38 up.", "The electrons with a U may settle in several states, and this is the lowest that a search found in this cell.", "It is a half-metal, with its gap in the minority spin. r²SCAN puts the filled 5f levels of americium too high and the empty ones too low, which can close a gap, and then makes its magnetic order and spin polarisation unreliable.", "The crystal comes out as a metal with its U, which suits insulators: a U favours moments, and an order of charges or orbitals that would open a gap can be missed."]}}